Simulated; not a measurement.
{"formula": "Cs3SrPb2F9", "space_group": "P-3m1", "property": "electric field gradients and quadrupole couplings", "method": {"name": "r²SCAN", "program": "dft", "known_error": "In our tests on 74 crystals, 83 quadrupole couplings of various elements lay typically 10% from the measured ones, and within 25% four times in five, though small ones can be far off."}, "notes": ["The gradients are for atoms at rest. Vzz is the tensor's principal value of largest size. A coupling is the size of eQVzz/h, for the isotope's tabulated quadrupole moment Q (Stone, IAEA, INDC(NDS)-0833, 2021). A site's number counts its element's sites in the structure's order.", "Spin–orbit coupling is left out, which can move the gradients at and beside Pb. In our tests it moved some heavy elements' by next to nothing, and Bi's in Bi₂Se₃ by over half.", "We haven't compared a gradient at Pb with measurement, so the known error doesn't cover it.", "The remaining notes are on the crystal's structure and ground state.", "Without spin–orbit coupling, the gap in r²SCAN of a halide of Tl or Pb is typically about 10% too narrow.", "With spin–orbit coupling a gap in r²SCAN is usually too narrow, so it needn't be nearer the real one than the gap without."], "values": {"sites": {"Cs1": {"Vzz_1e21_V_per_m2": 0.57, "asymmetry": 0.0, "Vzz_axis": "along c", "isotope": "133Cs", "quadrupole_coupling_size_MHz": 0.047, "highest_NQR_line_MHz": 0.01}, "Cs2": {"Vzz_1e21_V_per_m2": -0.28, "asymmetry": 0.0, "Vzz_axis": "along c", "isotope": "133Cs", "quadrupole_coupling_size_MHz": 0.024, "highest_NQR_line_MHz": 0.005}, "Sr": {"Vzz_1e21_V_per_m2": 0.006, "asymmetry": 0.0, "isotope": "87Sr", "quadrupole_coupling_size_MHz": 0.046, "highest_NQR_line_MHz": 0.008}, "Pb": {"Vzz_1e21_V_per_m2": 0.029, "asymmetry": 0.0}, "F1": {"Vzz_1e21_V_per_m2": 3.67, "asymmetry": 0.0}, "F2": {"Vzz_1e21_V_per_m2": 1.48, "asymmetry": 0.01}}}, "structure": {"cell": {"a": 6.804, "c": 8.334}, "sites": [["Cs", "1a", 0, 0, 0], ["Cs", "2d", "1/3", "2/3", 0.329], ["Sr", "1b", 0, 0, 0.5], ["Pb", "2d", "1/3", "2/3", 0.8297], ["F", "3e", 0.5, 0, 0], ["F", "6i", 0.1647, 0.8353, 0.6648]], "relaxed_in": "r²SCAN", "starting_structure": "a calculated one from the Alexandria database"}, "ground_state": {"method": "r²SCAN", "program": "dft", "energy_above_hull_meV_per_atom": 16, "magnetic_order": "none"}, "run_times": {"this_property": ["r²SCAN single point with electric field gradients (15 atoms, 144 k-points): 24 s on 4 vCPUs (Intel Xeon)."]}}